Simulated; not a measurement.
{"what": "Modifying a surface, as before an etch: NH₂ replaced by Cl, on AlN(10-10), with one NH₂ on each top Al and one H on each top N", "coverage": "2 exchanges in the cell, which is 2.2 per nm², or 1/3 for each (1×1) cell of the unreconstructed face", "series": "The coverage changes, through 1, 2, 4 and 6 in the cell.", "method": "Plane-wave PAW DFT in our DFT code, with a smooth cutoff centred on 570 eV, a Γ-centred 2×2 mesh, a dipole correction, and Gaussian smearing of 0.02 eV, extrapolated to zero. Slabs and gases were relaxed in r²SCAN+rVV10. RPBE, rev-vdW-DF2 and HSE06 are single points on the r²SCAN+rVV10 structures and lattice, and of those only rev-vdW-DF2 has dispersion. The cell keeps the untreated lattice, so a modified layer can be strained. Energies have no zero-point, thermal or spin–orbit terms, and none is a barrier. Each slab's energy had a search for lower electronic states, spin-polarised ones included (a lighter one in HSE06). Each gas is the lowest of a few shapes, in each functional's own lowest spin, which needn't be the measured ground state.", "starting_surface": "Al₄₈H₃₆N₆₀, over 92.6 Å². The slab was cut from the bulk crystal, with 4 bilayers and the same ending on its back. That and the lowest 2 bilayers are held. The best arrangements from annealing with the learned potential PET-MAD-S were at most 0.01 eV lower in DFT.", "search": "Basin hopping with short anneals, on the learned potentials PET-MAD-XS and PET-MAD-S (1.6), which have no spin, tried 5,253 structures, with the added atoms on the surface, in its bonds and beneath it. The lowest structures on like materials and with other added elements were also tried here, first on a learned potential. The surface's own atoms could move, but none was added or lost beyond the exchange, which fixes only the net composition. A structure didn't count if a molecule had come off (but for a hydride that hydrogen bonds hold), if two like added atoms had bonded, if one lay among the held atoms, or if it stood over 6 Å above the starting top. DFT calculated 16 of them and relaxed 10, with PET-MAD-S choosing the optimiser's steps. The lowest in this cell needn't be the real surface's form, nor one that it can reach.", "known_errors": "This surface's values haven't been checked against measurements. On elemental metals, r²SCAN+rVV10 overbound 14 measured adatoms by a mean 12% of their bonds (0.41 eV), and RPBE erred by 5%. Against nine measured enthalpies of reactions among main-group gases, the bare electronic energies were off by a mean 2% (0.16 eV) in r²SCAN+rVV10, 8% in RPBE, 5% in rev-vdW-DF2 and 2% in HSE06. Against four of tungsten's fluorides, which also lack spin–orbit coupling, r²SCAN+rVV10 overbound by a mean 7% (0.9 eV). Removal energies haven't been checked against measurements, and aren't etch rates. They can jump by several eV between coverages, with how well the hole heals. Of about 1,600 whose remaining atoms another calculation also reached, a fifth were over 10% lower with the rest in its lowest known form. RPBE's removal energies can be far below the others'. In one test each on Si, TiN and HfO₂, relaxing the slabs in RPBE at its own volume raised them by 1, 5 and 19% (up to 0.65 eV), which closed under a fifth of that difference. A second search, twice as hard and from another seed, ended over 0.05 eV a cell above or below the first in 3 of 78 plain overlayers, and in 33 of 76 rebuilt layers. Those 33 differed by a median 3% of the mean reaction energy (0.04 eV), and four by over 10%. On the same structures and one k-point, VASP differed from our DFT code by a mean 0.7% in both 173 reaction energies (0.01 eV) and 100 removal energies (0.03 eV).", "lowest_structure_in_r²SCAN+rVV10": "The added atoms lie on the surface, and break none of its back bonds.", "reaction_energies_eV (negative is downhill)": [{"reaction": "NH₂(surface) + HCl(g) → Cl(surface) + NH₃(g)", "mean_from_the_starting_surface": {"r²SCAN+rVV10": -1.04, "RPBE": -0.98, "rev-vdW-DF2": -0.98, "HSE06": -1.04}, "methods_on_its_sign": "they agree", "mean_from_1_to_2_in_the_cell": {"r²SCAN+rVV10": -1.03, "RPBE": -0.98, "rev-vdW-DF2": -0.98, "HSE06": -1.04}}, {"reaction": "NH₂(surface) + 1/2 Cl₂(g) → Cl(surface) + 1/2 N₂(g) + H₂(g)", "mean_from_the_starting_surface": {"r²SCAN+rVV10": -1.0, "RPBE": -1.08, "rev-vdW-DF2": -1.0, "HSE06": -0.91}, "methods_on_its_sign": "they agree"}], "the_modified_layer": {"about": "All in r²SCAN+rVV10, as means over each group. For the surface's own atoms, two numbers are the values before and after the modification. Bonds are judged by distance. A back bond joins two of the starting surface's atoms, other than H and terminal groups, and counts as broken once it's 25% longer or another atom has gone into it. ICOHP (more negative for a stronger covalent bond, and not a bond energy) and the bond order ICOBI come from our DFT code's own, still provisional projection, and compare only between bonds of the same elements. Bader's charges are left out where their basins are in doubt. Löwdin's depend on the projection, and show only trends.", "added_atoms": [{"atoms": "2 Cl, bonded to 1 Al", "height_over_those_Å": 2.11, "Bader_charge_e": -0.83, "Löwdin_charge_e": -0.33, "Cl–Al": {"length_Å": 2.172, "ICOHP_eV": -6.71, "ICOBI": 0.76}}], "lowest_and_highest_added_atom_over_the_starting_top_Å": [-0.43, -0.43], "mean_distance_to_the_nearest_like_added_atom_Å": {"Cl": 5.78}, "the_surface's_atoms": [{"atoms": "2 Al, bonded to 1 Cl of the added atoms", "rise_Å": -0.05, "Bader_charge_e": [2.51, 2.5], "change_of_Löwdin_charge_e": -0.07, "back_bonds_an_atom": {"before": 3.0, "kept": 3.0}, "kept_back_bonds": {"to": "N", "length_Å": [1.898, 1.875], "ICOHP_eV": [-5.41, -5.56], "ICOBI": [0.581, 0.608]}}], "broken_back_bonds_in_the_cell": 0}, "levels_eV": {"about": "The edges are the highest filled and lowest empty levels on the mesh, from the vacuum over the top face. The whole slab's are often states of its untreated back, so the upper half's take only levels with a third or more of their weight above about the starting slab's middle, and can jump by 1 eV or more as a level crosses that share. They are a thin slab's, which may be surface states, and aren't the bulk's ionisation energy or electron affinity.", "edges": {"r²SCAN+rVV10": {"before": {"whole_slab": [-5.29, -1.14], "upper_half": [-5.29, -1.14]}, "after": {"whole_slab": [-5.94, -1.96], "upper_half": [-5.94, -1.5]}}, "HSE06": {"before": {"whole_slab": [-5.93, -1.02], "upper_half": [-5.93, -1.02]}, "after": {"whole_slab": [-6.6, -1.88], "upper_half": [-6.6, -1.38]}}}, "rise_of_the_vacuum_level_over_the_held_atoms'_potential": {"r²SCAN+rVV10": 0.88, "RPBE": 0.85, "rev-vdW-DF2": 0.85, "HSE06": 0.9}}, "other_structures": {"others_that_r²SCAN+rVV10_relaxed_to_within_0.01_to_0.2_eV_a_cell": 5, "some_with_other_sites_or_bonds (which needn't be the next lowest)": [{"r²SCAN+rVV10_energy_above_this_one_eV_a_cell": 1.19, "added_atoms": "2 Cl bonded to 1 Al. Broken bonds of the surface's own: 2. New ones: 2."}]}, "structure": {"about": "Relaxed in r²SCAN+rVV10, in Cartesian Å, and without its 96 deepest atoms.", "cell": [[10.556, 0.0, 0.0], [-4.685, 8.773, 0.0], [0.0, 0.0, 34.0]], "added": ["Cl 5.95 5.40 15.60", "Cl 0.92 8.39 15.60"], "others": ["H -0.04 2.75 16.03", "H 7.85 0.66 15.95", "H 2.46 3.92 15.92", "H -2.49 6.37 15.84", "H -1.04 7.14 15.78", "H 4.06 4.12 15.73", "H 1.49 2.36 15.60", "H 9.40 1.13 15.59", "N 0.54 2.41 15.27", "N 3.22 3.80 15.26", "N -1.75 6.68 15.23", "N 8.50 0.88 15.21", "H 6.99 3.41 14.40", "H 1.90 6.35 14.40", "H 1.44 0.50 14.38", "H 4.17 2.01 14.37", "H -0.90 4.99 14.34", "H 4.57 7.91 14.34", "Al -2.12 7.28 13.57", "Al 2.94 4.36 13.55", "Al 8.05 1.43 13.55", "Al 0.21 2.91 13.55", "Al 5.67 5.86 13.49", "Al 5.28 0.01 13.49", "N 7.13 3.10 13.43", "N 2.05 6.04 13.43", "N 1.66 0.18 13.43", "N 4.39 1.66 13.42", "N -0.69 4.57 13.42", "N 4.79 7.50 13.41", "N 4.59 4.60 12.62", "N -0.49 7.53 12.62", "N 7.32 6.06 12.62", "N 6.93 0.22 12.61", "N 1.84 3.14 12.60", "N -0.88 1.68 12.60", "Al 0.38 5.86 12.59", "Al -2.35 4.40 12.59", "Al 5.47 2.94 12.59", "Al 3.12 7.33 12.58", "Al 2.72 1.48 12.58", "Al -0.01 0.03 12.58"]}, "beyond_DFT": {"method": "The RPA is exact exchange and the random-phase approximation's correlation on PBEsol's orbitals, in our DFT code, as single points without spin on the r²SCAN+rVV10 structures, and rSE adds renormalised single excitations. The slabs have one shifted k-point, or 2×2 where that needed a large correction, and 10 Å or more of vacuum, and the response a cutoff of 200 eV, with our DFT code's own corrections for the mesh and that cutoff. A 2×2 mesh moved three such energies by at most 2%, and six with large corrections by 1 to 22% (about 0.02 eV at most). 400 eV moved three on Si(100) by about 1%. These values haven't been checked against measurements.", "k_mesh": "1×1", "reaction": "NH₂(surface) + HCl(g) → Cl(surface) + NH₃(g)", "mean_from_the_starting_surface_eV": {"RPA": -1.02, "RPA+rSE": -1.01}}, "run_times": ["r²SCAN+rVV10 relaxation of the starting surface in our DFT code, with other functionals' single points (144 atoms): 499 s on 16 vCPUs (AMD EPYC).", "r²SCAN+rVV10 relaxations of a gas in our DFT code, with other functionals' single points, 5 runs (2 to 4 atoms): 29 to 291 s each on 8 vCPUs (AMD EPYC).", "r²SCAN+rVV10 relaxations with the treatment undone, in our DFT code (144 atoms): 649 s on 16 vCPUs (Intel Xeon).", "HSE06 single points in our DFT code, from r²SCAN+rVV10's states, 2 runs (140 to 144 atoms): 369 to 474 s each on 32 vCPUs (Intel Xeon).", "basin hopping on the learned potentials PET-MAD-XS and PET-MAD-S (1.6), 2 runs (140 atoms): 1,671 to 1,949 s each on 16 vCPUs (AMD EPYC).", "r²SCAN+rVV10 relaxations of a coverage's candidates in our DFT code, with other functionals' single points (140 atoms): 1,793 s on 16 vCPUs (Intel Xeon).", "relaxations with a learned potential, and not DFT, 3 runs (140 atoms): 1 s each on one shared H100.", "a look for atoms to remove, on the learned potential PET-MAD-S (1.6): 1 s on 16 vCPUs (AMD EPYC).", "the RPA on PBEsol's orbitals, in our DFT code, 3 runs (2 to 144 atoms): 12 to 41 s each on one H100.", "the RPA on PBEsol's orbitals, in our DFT code (4 atoms): 11 s on one H200."]}